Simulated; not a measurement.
{"material": "A free film of θ (C2/m) Al2O3 with (001) faces, 6 layers of cations thick, in a 2×1 cell, at its crystal's own lattice, with 2 × (NH3 taken up) on each face of the cell", "series": ["A free film of θ (C2/m) Al2O3 with (001) faces, 6 layers of cations thick, in a 2×1 cell, at its crystal's own lattice, with both faces ended alike. What changes is the ending.", "A free film of θ (C2/m) Al2O3 with (001) faces, 6 layers of cations thick, in a 2×1 cell, at its crystal's own lattice, with n × (NH3 taken up) on each face of the cell. What changes is the number n."], "method": "Plane-wave PAW DFT in VASP 6.6.1, with static nuclei and a 600 eV cutoff, on a neutral periodic film of Al24O36H12N4 with 14 Å of vacuum and a dipole correction. It was cut from the crystal's r²SCAN+rVV10 structure (indexed on a cell of 11.771, 2.904 and 5.610 Å at 90.0°, 104.0° and 90.0°), with a face of 5.807 × 6.062 Å at 76.1°. Energies are on a 2×2 k-mesh that is shifted off Γ. Levels are on a 2×2 one with Γ, which can miss a band's edge, and so are HSE06's energies, as differences from r²SCAN+rVV10's. One-shot HSE06 is HSE06's energy and levels on r²SCAN+rVV10's orbitals, without self-consistency. There is no vibrational energy, substrate or electrode. The learned potential PET-MAD, with an electrostatic term of ours, relaxed 820 arrangements of a face on 2 cuts of the crystal, with the inside held, and then 62 whole films. It also relaxed 4 starts made from the forms that like films take at another thickness or strain, in a smaller cell or in a like compound. With steps from PET-MAD, r²SCAN+rVV10 relaxed 5 structures, and this is the lowest that keeps the phase. The others ended +0.18, +0.26, +0.31 and +0.36 eV from it. No larger cell was searched, and no other phase unless this film or a like one fell into it. Its cations were cut only as they can be in the face's smallest cell. Every atom was free, with no symmetry. The other functionals' values are single points on that structure and on its crystal's. By our own marks, a film keeps its phase if at most a twentieth of its middle layers' bonds break, as few are new, and as vectors they lie within 0.35 Å of the crystal's on average. A bond that moves by over 1.2 Å counts as broken.", "known_errors": ["r²SCAN+rVV10's adsorption energies of water, with no vibrations, against 10 heats measured on oxides' powders: 39% off on average (our mark is 25%), and 10 are too large in size; the changes between them are 59% off (mark 50%), and 26 of 33 go the right way. This missed our marks.", "r²SCAN+rVV10's adsorption energies of water and ammonia, with no vibrations, against 6 from thermal desorption off single faces of TiO2 and MgO: 24% off on average (our mark is 25%), and 5 are too large in size; the changes between them are 40% off (mark 50%), and 6 of 6 go the right way. This met our marks.", "r²SCAN+rVV10's surface energies with water, against 7 measured on powders: 62% off on average (our mark is 25%), and 0 are too large in size; the changes between them are 92% off (mark 50%), and 13 of 17 go the right way. This missed our marks.", "The crystals' ionisation energies in HSE06, one-shot or self-consistent, against 9 from photoemission on oxides and GaN: 7% off on average (our mark is 10%), and 3 are too large in size; the changes between them are 71% off (mark 50%), and 24 of 27 go the right way. This missed our marks.", "A search with twice the effort, from another seed, found a lower form, by over 0.02 J/m², in 3 of 34 films with an ending or moved ions that keep their phase. The largest gain was 0.09 J/m², or 8% of their mean surface energy.", "The records give the forms so found, but a film with no such start may have missed as much.", "With hydrogen on the faces, the levels depend on which of several nearly tied arrangements is lowest. In 33 of our first 94 watered films with several forms, those within 0.1 eV of each other differed by over 0.5 eV in the vacuum's step, and by up to 1.9 eV, or 30% of an ionisation energy.", "In PBEsol, Quantum ESPRESSO's energies for each area differ from VASP's by 1.1% on average, in 82 of our bare films.", "On average over the 27 of our bare Al2O3 films that had both, one-shot HSE06 differs from self-consistent HSE06 by 0.2% in the energy for each area, +0.06 eV (+0.8%) in the ionisation energy and -0.01 eV (-0.2%) in the gap."], "thickness_at_the_crystal's_density_nm": 1.63, "r²SCAN+rVV10_phase": "Of the 56 bonds that its middle has as cut, it has broken 0, and it has made 0 new. As vectors they lie 0.01 Å from the crystal's. The coordination there is 4.9. So it keeps its phase.", "energies": {"about": "The film's energy over that of its crystal and the gases, for the area of its two faces, so it's their mean. The cell takes up 4 NH3, as free molecules at 0 K.", "surface_energy_J_per_m2": {"r²SCAN+rVV10": 0.506, "r²SCAN": 0.456, "PBEsol": 0.387, "LDA": 0.209, "one-shot HSE06": 0.468, "spread_as_percent_of_the_main_value": 59}, "the_compound's_usual_phase": "α (corundum, R-3c)", "the_film's_energy_over_that_phase's_crystal_and_the_gases_meV_per_cation": {"r²SCAN+rVV10": 166.9, "r²SCAN": 135.7, "PBEsol": 163.4, "LDA": 164.9, "one-shot HSE06": 128.3}, "its_own_crystal's_part_of_that_meV_per_cation": {"r²SCAN+rVV10": 76.9, "r²SCAN": 54.6, "PBEsol": 94.7, "LDA": 127.8, "one-shot HSE06": 45.1}, "coverage": "5.85 × (NH3 taken up) per nm²", "energy_of_the_change_from_the_bare_film_eV": {"for": "each (NH3 taken up)", "r²SCAN+rVV10": -1.555, "r²SCAN": -1.378, "PBEsol": -1.411, "LDA": -1.81, "one-shot HSE06": -1.213, "methods_agree_on_the_sign": "yes"}}, "r²SCAN+rVV10_stress": {"about": "The film's stress beyond its crystal's, as the mean of its two faces. It's positive where a face would shrink, and x is along the cell's first axis.", "surface_stress_N_per_m": {"xx": -2.5, "yy": -1.86, "xy": -0.54}}, "levels_eV": {"the_top's_vacuum_over_the_bottom's": {"r²SCAN+rVV10": 0.0, "r²SCAN": 0.0, "PBEsol": 0.0, "LDA": 0.0}, "about_the_edges": "Against the vacuum beside each face. The film's own edges are its last filled and first empty levels, wherever in the film they lie. The crystal's edges are those of the bulk, placed by the mean potential at the middle layers' cations, so they leave out surface states and confinement.", "the_film's_own_edges": {"r²SCAN+rVV10": {"top": {"ionisation_energy": 4.27, "electron_affinity": 0.72}, "bottom": {"ionisation_energy": 4.27, "electron_affinity": 0.72}, "gap": 3.55}, "one-shot HSE06": {"top": {"ionisation_energy": 5.01, "electron_affinity": 0.74}, "bottom": {"ionisation_energy": 5.02, "electron_affinity": 0.74}, "gap": 4.28}}, "the_crystal's_edges": {"r²SCAN+rVV10": {"top": {"ionisation_energy": 5.3, "electron_affinity": -0.26}, "bottom": {"ionisation_energy": 5.31, "electron_affinity": -0.26}, "gap": 5.56}, "one-shot HSE06": {"top": {"ionisation_energy": 6.15, "electron_affinity": -0.42}, "bottom": {"ionisation_energy": 6.15, "electron_affinity": -0.42}, "gap": 6.57}}, "change_in_the_crystal's_ionisation_energy_from_the_bare_film_as_the_faces'_mean": {"r²SCAN+rVV10": -3.16, "one-shot HSE06": -3.17, "methods_agree_on_the_sign": "yes"}}, "r²SCAN+rVV10_structure": {"about": "Coordinations are Hoppe's effective ones, with their weighted bond lengths. An anion's charge is Bader's, with its hydrogens'. A face's anions are those down to 1.2 Å under its outer layer of cations.", "space_group_within_0.05_A": "P-1", "its_cut_leaves_two_like_faces": true, "the_crystal": {"coordination": 4.9, "bond_A": 1.85, "bader_charge_e": 2.5, "anions": ["8 O on 3 cations at 1.81 Å, -1.66 e", "4 O on 4 cations at 1.93 Å, -1.68 e"]}, "layers_of_cations_from_the_top": {"coordination": [5.0, 4.9, 4.9, 4.9, 4.9, 5.0], "bond_A": [1.861, 1.852, 1.85, 1.85, 1.852, 1.861], "bader_charge_e": [2.5, 2.5, 2.5, 2.5, 2.5, 2.5]}, "spacings_between_them_A": [2.862, 2.612, 2.84, 2.612, 2.863], "their_changes_from_the_crystal's_percent": [0.9, 0.3, 0.1, 0.3, 0.9], "each_face's_anions_and_any_foreign_ones_inside": {"top": ["2 NH2 on 2 cations at 1.98 Å, -0.81 e", "4 O on 3 cations at 1.82 Å, -1.66 e", "2 OH on 2 cations at 1.87 Å, -0.85 e"], "bottom": ["2 NH2 on 2 cations at 1.98 Å, -0.81 e", "4 O on 3 cations at 1.82 Å, -1.66 e", "2 OH on 2 cations at 1.87 Å, -0.85 e"]}, "cell_A": [[5.807, 0.0, 0.0], [1.452, 5.886, 0.0], [0.0, 0.0, 32.8]], "fractional_positions": {"H": "0.1763 0.3224 0.7865; 0.6763 0.3224 0.7865; 0.1008 0.5870 0.7744; 0.6008 0.5870 0.7744; 0.6388 0.0402 0.7511; 0.1389 0.0402 0.7511; 0.1667 0.7342 0.2489; 0.6668 0.7342 0.2489; 0.2049 0.1875 0.2256; 0.7048 0.1875 0.2256; 0.6293 0.4522 0.2135; 0.1293 0.4521 0.2135", "N": "0.1432 0.4288 0.7622; 0.6432 0.4288 0.7622; 0.1625 0.3457 0.2378; 0.6625 0.3457 0.2378", "O": "0.9896 0.0616 0.7368; 0.4895 0.0616 0.7368; 0.8247 0.6963 0.7104; 0.3247 0.6963 0.7104; 0.6711 0.3252 0.6855; 0.1711 0.3252 0.6855; 0.0207 0.9148 0.6471; 0.5207 0.9148 0.6471; 0.8638 0.5480 0.6238; 0.3638 0.5480 0.6238; 0.2072 0.1715 0.5943; 0.7072 0.1715 0.5943; 0.0417 0.8335 0.5717; 0.5417 0.8335 0.5717; 0.8858 0.4568 0.5427; 0.3858 0.4568 0.5427; 0.7274 0.0906 0.5183; 0.2274 0.0906 0.5183; 0.0788 0.6841 0.4817; 0.5788 0.6841 0.4817; 0.4204 0.3180 0.4573; 0.9204 0.3180 0.4573; 0.7644 0.9411 0.4283; 0.2644 0.9411 0.4283; 0.0988 0.6032 0.4057; 0.5988 0.6032 0.4057; 0.4421 0.2266 0.3762; 0.9421 0.2266 0.3762; 0.7851 0.8597 0.3529; 0.2851 0.8597 0.3529; 0.1347 0.4492 0.3145; 0.6347 0.4492 0.3145; 0.9810 0.0781 0.2895; 0.4810 0.0781 0.2895; 0.8161 0.7128 0.2632; 0.3161 0.7129 0.2632", "Al": "0.9046 0.3822 0.7220; 0.4046 0.3822 0.7220; 0.0374 0.8435 0.6984; 0.5374 0.8434 0.6984; 0.6540 0.3874 0.6333; 0.1540 0.3874 0.6333; 0.2850 0.8588 0.6126; 0.7850 0.8588 0.6126; 0.9636 0.1457 0.5530; 0.4636 0.1457 0.5530; 0.0961 0.6154 0.5336; 0.5961 0.6154 0.5336; 0.2100 0.1594 0.4664; 0.7100 0.1594 0.4664; 0.3425 0.6291 0.4470; 0.8425 0.6291 0.4470; 0.0209 0.9157 0.3874; 0.5209 0.9157 0.3874; 0.1519 0.3871 0.3667; 0.6519 0.3871 0.3667; 0.7682 0.9310 0.3016; 0.2682 0.9310 0.3016; 0.4011 0.3922 0.2780; 0.9011 0.3922 0.2780"}}, "notes_on_the_results": {"doubts": ["It lies on another cut of the crystal than the one that breaks the fewest bonds, on which it ended higher or left its phase. Like films may lie on either cut, and a difference between them can be mainly due to that."]}, "run_times": ["a crystal's r²SCAN+rVV10 relaxation in VASP, with steps from PET-MAD (10 atoms): 394 s on 16 vCPUs (Intel Xeon).", "a search of the faces with the learned potential PET-MAD, 7 runs (30 to 76 atoms): 96 to 456 s each on 16 vCPUs (AMD EPYC, Intel Xeon).", "a film's r²SCAN+rVV10 relaxation in VASP, with steps from PET-MAD, 6 runs (30 atoms): 283 to 620 s each on 16 vCPUs (AMD EPYC, Intel Xeon).", "a film's r²SCAN+rVV10 relaxation in VASP, with steps from PET-MAD, 5 runs (76 atoms): 319 to 645 s each on 32 vCPUs (AMD EPYC, Intel Xeon).", "relaxations with the learned potential PET-MAD, 7 runs (30 to 76 atoms): 21 to 48 s each on 8 vCPUs (AMD EPYC, Intel Xeon).", "a film's single points in VASP, in r²SCAN+rVV10, r²SCAN, PBEsol and the LDA, with Bader's charges by critic2 (76 atoms): 1,104 s on 32 vCPUs (Intel Xeon).", "a film's one-shot HSE06 single point in VASP, after one in r²SCAN+rVV10, 2 runs (30 to 76 atoms): 105 to 323 s each on 16 vCPUs (AMD EPYC).", "a crystal's single points in VASP, in r²SCAN+rVV10, r²SCAN, PBEsol and the LDA, with Bader's charges by critic2, 2 runs (10 to 20 atoms): 132 to 176 s each on 16 vCPUs (AMD EPYC).", "a crystal's one-shot HSE06 single point in VASP, after one in r²SCAN+rVV10 (20 atoms): 112 s on 16 vCPUs (Intel Xeon).", "a crystal's one-shot HSE06 single point in VASP, after one in r²SCAN+rVV10, 3 runs (10 atoms): 70 to 212 s each on 8 vCPUs (AMD EPYC).", "a crystal's r²SCAN+rVV10 relaxation in VASP, with steps from PET-MAD (10 atoms): 409 s on 8 vCPUs (AMD EPYC).", "a crystal's single points in VASP, in r²SCAN+rVV10, r²SCAN, PBEsol and the LDA, with Bader's charges by critic2, 2 runs (10 atoms): 143 to 185 s each on 8 vCPUs (AMD EPYC).", "a film's single points in VASP, in r²SCAN+rVV10, r²SCAN, PBEsol and the LDA, with Bader's charges by critic2 (30 atoms): 188 s on 16 vCPUs (AMD EPYC).", "a film's HSE06 single point in VASP, after one in r²SCAN+rVV10 (30 atoms): 466 s on 32 vCPUs (AMD EPYC).", "a crystal's HSE06 single point in VASP, after one in r²SCAN+rVV10 (10 atoms): 370 s on 16 vCPUs (AMD EPYC).", "a molecule's r²SCAN+rVV10 relaxation in VASP, and its single points in the other functionals (4 atoms): 344 s on 16 vCPUs (Intel Xeon)."]}